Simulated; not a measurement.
{"formula": "KNbO3", "space_group": "Pm-3m", "property": "the elastic constants, and the bulk, shear and Young's moduli", "method": {"name": "small strains, starting from the crystal as relaxed in PBE+D3", "program": "our DFT code", "run_in": "PBE+D3", "as_run": ["Our DFT code strained the relaxed crystal, in PBE+D3."], "in_general": "The cell is strained slightly along each independent direction, its atoms are relaxed, and the elastic constants are read from the stresses, in the ground state's own method and magnetic order. The moduli are Hill's means for a dense polycrystal at 0 K. They say how a perfect crystal gives at first, and nothing of when it yields or breaks. Our DFT code, VASP or ABINIT gives the forces and stresses, and our own scripts fit the constants to them. Outside our DFT code they also relax the atoms, and they correct VASP's stress for its cutoff."}, "notes": ["Our DFT code strained the relaxed crystal, in PBE+D3."], "values": {"bulk_modulus_in_GPa": 183, "shear_modulus_in_GPa": 118, "Young's_modulus_in_GPa": 291}, "structure": {"cell": {"a": 4.004}, "sites": [["K", "1a", 0, 0, 0], ["Nb", "1b", 0.5, 0.5, 0.5], ["O", "3c", 0, 0.5, 0.5]], "relaxed_in": "PBE+D3", "starting_structure": "a calculated one from the Materials Project"}, "notes_on_the_results": {"notes": ["Elastic constants in GPa (atoms relaxed under strains of about 1%): C₁₁ = 402, C₁₂ = 73.3, C₄₄ = 93.9.", "A polycrystal, by Hill's mean: bulk modulus 183 GPa, shear modulus 118 GPa, Young's modulus 291 GPa, Poisson's ratio 0.24."]}, "run_times": {"this_calculation": ["Our DFT code, PBE+D3 relaxation in a fixed cell for the elastic constants, 2 runs (5 atoms, 7×7×7 k-mesh, 1 step): 2 s each on 4 vCPUs (Intel Xeon)."]}}